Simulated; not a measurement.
{"film": "hydrogenated amorphous silicon carbonitride (SiCN:H) with 21% H", "gas": "HF", "bond": "Si–N", "reaction": "Si–N + HF → Si–F + H–N", "method": "Plane-wave PAW DFT in VASP 6.6.1, at Γ, in fixed periodic cells with one molecule and no spin. The learned potential PET-MAD, with D3(BJ), proposed paths from each bond's roomiest sides, chose the bonds that DFT repeats, and chose the optimiser's steps. r²SCAN+rVV10 converged every minimum and saddle on its own forces at 400 eV, and relaxed down both sides of each saddle. Vibrations, and the energies that an outcome or a doubt quotes, are also at those settings. The other energies are single points at those structures, at 600 eV and with harder PAW datasets for most non-metals, in r²SCAN+rVV10, r²SCAN, rev-vdW-DF2 and PBE0-D3(BJ), of which the last three may prefer other structures. The top and the products were also tried as a triplet and with opposed spins, in r²SCAN+rVV10.", "cells": "The film is modelled by 5 periodic cells, with no surface, which were chosen from 12 for a low energy and a wide gap. Each was built from chosen groups, with no dangling bond, by Wooten, Winer and Weaire's bond switching on our own rough springs, at a chosen 2.35 g/cm³, so its chemistry is assumed, and a deposited film has more defects. The learned potential PET-MAD-S 1.6 then relaxed each, with or without a brief anneal, and kept whichever of 60 or more local disturbances lowered it, and r²SCAN+rVV10 relaxed it to zero stress. Relaxing them broke a few bonds in four of the five, so their gaps and their easiest reactions may be those of defects. This record uses 3 of them, with their atoms relaxed again in VASP.", "atoms_in_a_cell": {"Si": 46, "N": 32, "C": 26, "H": 28}, "check_against_measurements": "These reactions missed our check against the literature, which is thin, and covers only H₂O and H₂ at Si–O, Ge–O, Si–Si and Si–N. With zero-point energies, r²SCAN+rVV10's lowest energies of reaction were 0.5 to 1.6 eV under four measured enthalpies, in silica, a sodium silicate and amorphous silicon, with one sign right. That mean error of 1.1 eV, or 530% of their size, misses both our first mark of 35% and the looser 0.3 eV that replaced it. Looking afterwards, we found each measured value between our lowest and typical ones, so these quickly made cells' most strained bonds are probably weaker than those that such measurements see. Only two of three measured orders were right, as H₂ came out harder to free from silicon than from its nitride. Two barriers met their mark of 25% on average, which says little: H₂'s release from silicon was 36% too high, and SiO₂'s typical barrier for H₂O matched a value that a model only extrapolates from the growth of cracks.", "known_errors": "In 14 such reactions of small molecules, all four functionals put the top too low against CCSD(T), by 0.16 to 0.23 eV on average (12 to 18%). So their agreement doesn't bound the error, and a rate may be 10³ to 10⁴ times too high at 25 °C, though tunnelling would raise the true one. Their energies of reaction were 0.03 to 0.05 eV off (4 to 8%). At 26 bonds in films, none of them a sulphide or selenide, our second DFT code agreed in r²SCAN+rVV10 to about 0.01 eV (1 to 2%). So did a 2×2×2 mesh, but for In₂O₃ and silicon's Si–Si, where it was 0.05 to 0.08 eV higher (3 to 13%). The search can miss the molecule's lowest pose near a bond, which leaves a barrier too low. The rest is by the learned potential. In a cell twice as wide, tops moved by 0.05 eV on average (3%) and products by 0.08 eV (13%), mostly down. The choice of random bonds leaves a typical value unsure by about 0.2 eV (11% of a top, and 27% of an energy of reaction), and a lowest value depends on these cells' few most strained bonds. In eight cases of silicon's compounds with no metal, a search with twice the effort moved no lowest or median top or energy of reaction by over 0.07 eV (7% of their mean size).", "definitions": "The molecule H–Y splits across one of the film's bonds M–X, to give M–Y and X–H. Here M is Si, X is N, and Y is the molecule's F. Energies over the free gas include the strain of making room in a cell of fixed volume, which a surface would spare, and which can outweigh the bonds' own energies in a dense film or for a large molecule. The molecule reacts alone, inside the film. A second molecule, a surface, a charge or a radical can lower the barrier greatly. Other reactions, as where H goes to an atom that isn't bonded to M, weren't searched, and may be easier or end lower. These products too may lie lower once they have moved further apart. The top is the path's highest saddle, and the barrier counts from the lowest minimum found before it, which is usually the intact molecule near the bond or bound to M. Its way through the film to that minimum isn't included, and may be the slower step. The potential also proposed other forms of the molecule and of the products near the path's two ends, and the ways between those and the path weren't followed. The energy of reaction is that of the products' lowest form found. Where the film relaxed lower once the gas was taken away, energies count from that. Rates are for one bond, by harmonic transition-state theory, with no tunnelling or back reaction. Only the molecule, M, X and X's own H vibrate, none more softly than 60 cm⁻¹. A prefactor goes with the barrier as given, and so holds the zero-point term. The rate at 1 bar is the rate once there times the chance that a molecule is there, in equilibrium with an ideal gas, and free energies have each gas at 1 bar. The film needn't last at these temperatures.", "search": "The cells have 270 such bonds. The potential searched 24 at random, and 24 more whose tops or products were their cell's lowest in a quicker look at the rest. At the random ones it found a saddle at 8, products that didn't last at 8, the molecule falling apart once it was put there at 4, the molecule splitting at another bond first at 2, no path at 1 and other bonds reacting too or instead at 1. Those counts aren't DFT's. At each bond with a barrier the potential then tried eight more poses of the intact molecule, and any in which the film had moved far or settled was passed over. DFT relaxed the lowest if it looked likely to add at least 0.08 eV and a tenth to the barrier, beyond any lasting change of the film at the path's start. ", "summary_eV": {"the lowest top over the free gas": {"r²SCAN+rVV10": -0.27, "r²SCAN": -0.1, "rev-vdW-DF2": -0.19, "PBE0-D3(BJ)": -0.16}, "the barrier at the bond with the lowest top": {"r²SCAN+rVV10": 0.26, "r²SCAN": 0.26, "rev-vdW-DF2": 0.23, "PBE0-D3(BJ)": 0.27}, "the lowest energy of reaction": {"r²SCAN+rVV10": -2.2, "r²SCAN": -2.04, "rev-vdW-DF2": -1.95, "PBE0-D3(BJ)": -2.07}, "a typical top over the free gas": {"r²SCAN+rVV10": 0.91, "r²SCAN": 1.1, "rev-vdW-DF2": 0.94, "PBE0-D3(BJ)": 1.04, "note": "It's over 2 bonds. The potential found a path of this reaction's own at only 12 of 24 random bonds. M and X stay bonded at 2 of them. A doubt at one of them: The path's own end is only 0.14 eV under its top, so the way on to the products' lowest form may pass higher."}, "a typical barrier": {"r²SCAN+rVV10": 1.66, "r²SCAN": 1.66, "rev-vdW-DF2": 1.61, "PBE0-D3(BJ)": 1.67, "note": "It's over 2 bonds. The potential found a path of this reaction's own at only 12 of 24 random bonds. M and X stay bonded at 2 of them. A doubt at one of them: The path's own end is only 0.14 eV under its top, so the way on to the products' lowest form may pass higher."}, "a typical energy of reaction": {"r²SCAN+rVV10": 0.24, "r²SCAN": 0.42, "rev-vdW-DF2": 0.34, "PBE0-D3(BJ)": 0.33, "note": "It's over 2 bonds. The potential found a path of this reaction's own at only 12 of 24 random bonds. M and X stay bonded at 2 of them."}}, "methods_agree_on": {"the sign of the lowest energy of reaction": true, "the sign of a typical energy of reaction": true, "the order of the bonds' tops": true, "the order of their energies of reaction": true}, "bonds": [{"cell": 1, "atoms_M_and_X": [4, 48], "chosen_for": "being typical", "outcome": "The path has one saddle. The barrier counts from another minimum of the molecule's, which lies 0.21 eV under the path's start. The products' lowest form is 0.88 eV under the path's own end. M and X stay bonded in the products.", "over_the_free_gas_and_the_bare_film_eV": {"before the top": {"r²SCAN+rVV10": -0.75, "r²SCAN": -0.56, "rev-vdW-DF2": -0.68, "PBE0-D3(BJ)": -0.63}, "top": {"r²SCAN+rVV10": 0.76, "r²SCAN": 0.95, "rev-vdW-DF2": 0.82, "PBE0-D3(BJ)": 0.89}, "products": {"r²SCAN+rVV10": -0.27, "r²SCAN": -0.09, "rev-vdW-DF2": -0.13, "PBE0-D3(BJ)": -0.19}}, "barrier_eV": {"r²SCAN+rVV10": 1.51, "r²SCAN": 1.51, "rev-vdW-DF2": 1.5, "PBE0-D3(BJ)": 1.52}, "r²SCAN+rVV10": {"zero-point_energies_to_add_eV": {"before the top": 0.06, "top": 0.06, "products": 0.13}, "top's_imaginary_wavenumber_with_the_rest_of_the_film_held_per_cm": 114, "bare_film": {"M's_neighbours_Å": "N 1.76, N 1.77, N 1.79, C 1.85", "X's_neighbours_Å": "Si 1.73, Si 1.79, Si 1.80", "angles_at_X_from_M_degrees": [116, 120], "distances_Å": {"M–X": 1.79}, "Bader_charges": {"M": 3.01, "X": -2.29}, "gap_at_Γ_eV": {"r²SCAN+rVV10": 3.15, "PBE0-D3(BJ)": 4.64}}, "before the top": {"distances_Å": {"M–X": 1.79, "M–Y": 3.74, "Y–H": 1.01, "X–H": 4.25}, "Bader_charges": {"M": 3.01, "X": -2.29, "Y": -0.81, "H": 0.7}, "Y's_neighbours_Å": "H 1.01", "gap_at_Γ_eV": {"r²SCAN+rVV10": 3.13, "PBE0-D3(BJ)": 4.62}}, "top": {"distances_Å": {"M–X": 1.96, "M–Y": 2.17, "Y–H": 1.36, "X–H": 1.1}, "Bader_charges": {"M": 2.99, "X": -2.13, "Y": -0.82, "H": 0.56}, "gap_at_Γ_eV": {"r²SCAN+rVV10": 3.17, "PBE0-D3(BJ)": 4.66}}, "products": {"distances_Å": {"M–X": 2.04, "M–Y": 1.7, "Y–H": 3.29, "X–H": 1.06}, "Bader_charges": {"M": 3.04, "X": -2.04, "Y": -0.88, "H": 0.46}, "Y's_neighbours_Å": "Si 1.70", "gap_at_Γ_eV": {"r²SCAN+rVV10": 3.18, "PBE0-D3(BJ)": 4.66}}, "atoms_about_M_at_the_top_Å": "Si(M) 0.00 0.00 0.00; N 0.55 1.65 -0.30; N -1.37 -0.79 -0.80; C -0.73 0.25 1.72; N(X) 1.80 -0.75 0.23; H(H) 1.70 -0.90 -0.86; F(Y) 0.78 -0.83 -1.85; H -1.02 -1.25 -1.64; H -0.98 2.50 0.44; Si 1.29 1.91 -1.81; Si -0.72 -1.49 2.43; C 0.20 -2.80 1.38; Si 1.89 -2.49 0.56; Si 3.20 0.47 0.15; N 2.88 1.16 -1.39; N 0.35 1.40 -3.17; N 2.93 1.61 1.37; H 1.18 -3.35 -1.53; N 2.04 -3.32 -0.99; H 3.70 -1.57 -0.87; Si 1.74 0.80 -4.15; Si 3.91 0.21 -2.39; N 3.56 -2.70 1.19; N 2.90 -0.35 -3.59; C 4.31 -1.69 -1.76", "rates": {"25 °C": {"log10_prefactor_per_s": 12.2, "log10_rate_once_there_per_s": -13.4, "log10_rate_at_1_bar_per_s": -13.4, "its_range_over_the_methods": [-13.5, -13.1], "free_energy_of_reaction_eV": 0.28}, "400 °C": {"log10_prefactor_per_s": 12.3, "log10_rate_once_there_per_s": 1.0, "log10_rate_at_1_bar_per_s": -1.0, "its_range_over_the_methods": [-2.4, -1.0], "free_energy_of_reaction_eV": 0.89}, "900 °C": {"log10_prefactor_per_s": 12.3, "log10_rate_once_there_per_s": 5.8, "log10_rate_at_1_bar_per_s": 1.6, "its_range_over_the_methods": [0.8, 1.6], "free_energy_of_reaction_eV": 1.69}}}, "doubts": ["Some of these results are doubtful; see the notes after them."], "notes_on_the_results": {"doubts": ["The path's own end is only 0.14 eV under its top, so the way on to the products' lowest form may pass higher."]}}, {"cell": 1, "atoms_M_and_X": [8, 58], "chosen_for": "a low top", "outcome": "The path has one saddle.", "over_the_free_gas_and_the_bare_film_eV": {"before the top": {"r²SCAN+rVV10": -0.54, "r²SCAN": -0.36, "rev-vdW-DF2": -0.42, "PBE0-D3(BJ)": -0.44}, "top": {"r²SCAN+rVV10": -0.27, "r²SCAN": -0.1, "rev-vdW-DF2": -0.19, "PBE0-D3(BJ)": -0.16}, "products": {"r²SCAN+rVV10": -1.38, "r²SCAN": -1.24, "rev-vdW-DF2": -1.11, "PBE0-D3(BJ)": -1.3}}, "barrier_eV": {"r²SCAN+rVV10": 0.26, "r²SCAN": 0.26, "rev-vdW-DF2": 0.23, "PBE0-D3(BJ)": 0.27}, "r²SCAN+rVV10": {"zero-point_energies_to_add_eV": {"before the top": 0.03, "top": 0.07, "products": 0.12}, "top's_imaginary_wavenumber_with_the_rest_of_the_film_held_per_cm": 110, "bare_film": {"M's_neighbours_Å": "H 1.48, N 1.74, N 1.75, N 1.77", "X's_neighbours_Å": "Si 1.76, Si 1.77, Si 1.79", "angles_at_X_from_M_degrees": [113, 116], "distances_Å": {"M–X": 1.77}, "Bader_charges": {"M": 2.99, "X": -2.31}, "gap_at_Γ_eV": {"r²SCAN+rVV10": 3.15, "PBE0-D3(BJ)": 4.64}}, "before the top": {"distances_Å": {"M–X": 1.8, "M–Y": 3.17, "Y–H": 1.06, "X–H": 1.37}, "Bader_charges": {"M": 2.98, "X": -2.24, "Y": -0.8, "H": 0.66}, "Y's_neighbours_Å": "H 1.06", "gap_at_Γ_eV": {"r²SCAN+rVV10": 3.17, "PBE0-D3(BJ)": 4.66}}, "top": {"distances_Å": {"M–X": 1.87, "M–Y": 2.31, "Y–H": 1.51, "X–H": 1.07}, "Bader_charges": {"M": 2.98, "X": -2.12, "Y": -0.82, "H": 0.55}, "gap_at_Γ_eV": {"r²SCAN+rVV10": 3.17, "PBE0-D3(BJ)": 4.67}}, "products": {"distances_Å": {"M–X": 2.96, "M–Y": 1.62, "Y–H": 2.71, "X–H": 1.02}, "Bader_charges": {"M": 3.04, "X": -1.95, "Y": -0.88, "H": 0.42}, "Y's_neighbours_Å": "Si 1.62", "gap_at_Γ_eV": {"r²SCAN+rVV10": 3.25, "PBE0-D3(BJ)": 4.74}}, "atoms_about_M_at_the_top_Å": "Si(M) 0.00 0.00 0.00; H -0.12 -0.70 -1.29; N 1.53 -0.15 0.80; N -0.24 1.71 -0.36; N(X) -1.42 -0.21 1.20; H(H) -1.24 -1.25 1.31; F(Y) -0.29 -2.21 0.63; H -2.06 -0.79 -1.54; Si 0.23 2.68 1.03; Si 1.56 0.40 2.48; Si -3.09 -0.02 0.48; Si -1.22 0.70 2.79; N -2.91 -0.30 -1.25; N -1.15 2.28 2.06; N 0.19 0.06 3.49; H -1.21 -3.44 -1.09; H -1.01 -3.71 1.16; N -3.73 1.59 0.76; H -3.27 -2.16 1.52; C -3.94 -1.28 1.59; C -0.54 -4.30 -1.22; N -1.22 -4.69 1.43", "rates": {"25 °C": {"log10_prefactor_per_s": 11.5, "log10_rate_once_there_per_s": 7.1, "log10_rate_at_1_bar_per_s": 7.1, "its_range_over_the_methods": [6.2, 7.4], "free_energy_of_reaction_eV": -0.85}, "400 °C": {"log10_prefactor_per_s": 12.0, "log10_rate_once_there_per_s": 10.0, "log10_rate_at_1_bar_per_s": 6.9, "its_range_over_the_methods": [5.7, 6.9], "free_energy_of_reaction_eV": -0.26}, "900 °C": {"log10_prefactor_per_s": 12.1, "log10_rate_once_there_per_s": 11.0, "log10_rate_at_1_bar_per_s": 6.3, "its_range_over_the_methods": [5.6, 6.3], "free_energy_of_reaction_eV": 0.49}}}}, {"cell": 1, "atoms_M_and_X": [27, 57], "chosen_for": "being typical", "outcome": "The path has 2 saddles. The barrier counts from another minimum of the molecule's, which lies 1.21 eV under the path's start. That minimum was found close by in another search, which may not be among these runs. With the rest of the film held, the reacting atoms have no unstable vibration at the top, so their softest stands in for it, and any rate is rougher. M and X stay bonded in the products.", "over_the_free_gas_and_the_bare_film_eV": {"before the top": {"r²SCAN+rVV10": -0.75, "r²SCAN": -0.56, "rev-vdW-DF2": -0.68, "PBE0-D3(BJ)": -0.63}, "top": {"r²SCAN+rVV10": 1.06, "r²SCAN": 1.25, "rev-vdW-DF2": 1.05, "PBE0-D3(BJ)": 1.19}, "products": {"r²SCAN+rVV10": 0.75, "r²SCAN": 0.92, "rev-vdW-DF2": 0.82, "PBE0-D3(BJ)": 0.86}}, "barrier_eV": {"r²SCAN+rVV10": 1.81, "r²SCAN": 1.81, "rev-vdW-DF2": 1.73, "PBE0-D3(BJ)": 1.83}, "r²SCAN+rVV10": {"zero-point_energies_to_add_eV": {"before the top": 0.06, "top": 0.09, "products": 0.12}, "each_step's_start,_saddle_and_end_over_the_path's_start,_at_the_search's_settings,_eV": [[0.0, 0.49, 0.22], [0.22, 0.58, 0.29]], "bare_film": {"M's_neighbours_Å": "N 1.73, N 1.74, C 1.84, C 1.94", "X's_neighbours_Å": "Si 1.73, Si 1.76, Si 1.77", "angles_at_X_from_M_degrees": [121, 122], "distances_Å": {"M–X": 1.73}, "Bader_charges": {"M": 2.95, "X": -2.3}, "gap_at_Γ_eV": {"r²SCAN+rVV10": 3.15, "PBE0-D3(BJ)": 4.64}}, "before the top": {"distances_Å": {"M–X": 1.73, "M–Y": 6.09, "Y–H": 1.01, "X–H": 5.68}, "Bader_charges": {"M": 2.95, "X": -2.3, "Y": -0.81, "H": 0.7}, "Y's_neighbours_Å": "H 1.01", "gap_at_Γ_eV": {"r²SCAN+rVV10": 3.13, "PBE0-D3(BJ)": 4.62}}, "top": {"distances_Å": {"M–X": 1.83, "M–Y": 2.22, "Y–H": 1.83, "X–H": 1.04}, "Bader_charges": {"M": 2.94, "X": -2.02, "Y": -0.84, "H": 0.46}, "gap_at_Γ_eV": {"r²SCAN+rVV10": 3.08, "PBE0-D3(BJ)": 4.57}}, "products": {"distances_Å": {"M–X": 1.85, "M–Y": 1.76, "Y–H": 2.25, "X–H": 1.03}, "Bader_charges": {"M": 3.01, "X": -1.98, "Y": -0.87, "H": 0.43}, "Y's_neighbours_Å": "Si 1.76", "gap_at_Γ_eV": {"r²SCAN+rVV10": 3.19, "PBE0-D3(BJ)": 4.68}}, "atoms_about_M_at_the_top_Å": "Si(M) 0.00 0.00 0.00; N 0.68 -1.30 -0.95; N(X) 0.21 1.35 -1.22; C -1.79 -0.52 0.16; C 0.24 0.51 1.84; H(H) 0.89 1.83 -0.59; F(Y) 2.12 0.67 0.10; H -0.38 1.40 2.01; H 1.28 0.80 2.04; H -2.55 0.24 0.40; Si 1.17 -2.58 0.16; C -0.04 -2.38 1.70; Si 1.50 1.04 -2.58; Si -1.00 2.71 -1.50; H 0.44 3.64 0.19; N 0.79 -0.07 -3.65; N 3.13 0.39 -2.30; C 0.23 3.97 -0.85; H 2.86 3.01 0.23; Si 4.02 1.33 -1.07; H 4.36 0.83 0.28; H 4.11 -0.58 1.60; N -1.36 2.79 -3.20; C 3.20 3.04 -0.81; C 1.49 2.70 -3.27; Si 1.85 3.88 -1.87", "rates": {"25 °C": {"log10_prefactor_per_s": 11.7, "log10_rate_once_there_per_s": -18.9, "log10_rate_at_1_bar_per_s": -18.9, "its_range_over_the_methods": [-19.2, -17.5], "free_energy_of_reaction_eV": 1.29}, "400 °C": {"log10_prefactor_per_s": 12.2, "log10_rate_once_there_per_s": -1.4, "log10_rate_at_1_bar_per_s": -3.4, "its_range_over_the_methods": [-4.7, -3.3], "free_energy_of_reaction_eV": 1.87}, "900 °C": {"log10_prefactor_per_s": 12.3, "log10_rate_once_there_per_s": 4.5, "log10_rate_at_1_bar_per_s": 0.3, "its_range_over_the_methods": [-0.4, 0.4], "free_energy_of_reaction_eV": 2.63}}}}, {"cell": 2, "atoms_M_and_X": [29, 68], "chosen_for": "a low top", "outcome": "The path has 2 saddles. The barrier counts from another minimum of the molecule's, which lies 0.28 eV under the path's start. That minimum was found close by in another search, which may not be among these runs. The products' lowest form is 0.07 eV under the path's own end.", "over_the_free_gas_and_the_bare_film_eV": {"before the top": {"r²SCAN+rVV10": -0.6, "r²SCAN": -0.45, "rev-vdW-DF2": -0.55, "PBE0-D3(BJ)": -0.55}, "top": {"r²SCAN+rVV10": -0.19, "r²SCAN": -0.03, "rev-vdW-DF2": -0.09, "PBE0-D3(BJ)": -0.14}, "products": {"r²SCAN+rVV10": -1.25, "r²SCAN": -1.09, "rev-vdW-DF2": -0.9, "PBE0-D3(BJ)": -1.18}}, "barrier_eV": {"r²SCAN+rVV10": 0.41, "r²SCAN": 0.42, "rev-vdW-DF2": 0.46, "PBE0-D3(BJ)": 0.42}, "r²SCAN+rVV10": {"zero-point_energies_to_add_eV": {"before the top": 0.07, "top": 0.08, "products": 0.14}, "top's_imaginary_wavenumber_with_the_rest_of_the_film_held_per_cm": 95, "each_step's_start,_saddle_and_end_over_the_path's_start,_at_the_search's_settings,_eV": [[0.0, 0.01, 0.0], [0.0, 0.09, -0.83]], "bare_film": {"M's_neighbours_Å": "N 1.80, N 1.81, C 1.85, C 1.95", "X's_neighbours_Å": "Si 1.74, Si 1.74, Si 1.81", "angles_at_X_from_M_degrees": [95, 130], "distances_Å": {"M–X": 1.81}, "Bader_charges": {"M": 2.9, "X": -2.3}, "gap_at_Γ_eV": {"r²SCAN+rVV10": 3.06, "PBE0-D3(BJ)": 4.65}}, "before the top": {"distances_Å": {"M–X": 1.81, "M–Y": 5.33, "Y–H": 0.99, "X–H": 4.4}, "Bader_charges": {"M": 2.9, "X": -2.3, "Y": -0.8, "H": 0.71}, "Y's_neighbours_Å": "H 0.99", "gap_at_Γ_eV": {"r²SCAN+rVV10": 3.1, "PBE0-D3(BJ)": 4.67}}, "top": {"distances_Å": {"M–X": 1.98, "M–Y": 2.55, "Y–H": 1.6, "X–H": 1.05}, "Bader_charges": {"M": 2.86, "X": -2.1, "Y": -0.81, "H": 0.53}, "gap_at_Γ_eV": {"r²SCAN+rVV10": 3.08, "PBE0-D3(BJ)": 4.66}}, "products": {"distances_Å": {"M–X": 2.75, "M–Y": 1.63, "Y–H": 1.76, "X–H": 1.01}, "Bader_charges": {"M": 2.96, "X": -2.03, "Y": -0.88, "H": 0.48}, "Y's_neighbours_Å": "Si 1.63", "gap_at_Γ_eV": {"r²SCAN+rVV10": 3.1, "PBE0-D3(BJ)": 4.7}}, "atoms_about_M_at_the_top_Å": "Si(M) 0.00 0.00 0.00; N 0.07 1.63 -0.68; C 1.39 -1.03 -0.65; C -1.82 -0.57 -0.45; N(X) -0.28 -0.96 1.71; H 0.79 -1.66 -1.34; H(H) -0.07 -0.16 2.35; F(Y) 0.74 1.21 2.12; Si -2.05 -1.10 1.43; H 2.46 0.85 1.75; N 3.04 0.66 0.93; H -0.23 2.45 2.22; Si 0.50 -2.45 2.35; H 1.66 2.62 1.50; N 1.00 -3.30 0.95; C -2.64 0.21 2.66; N -1.10 3.03 2.21; N 2.27 3.08 0.82; N 1.87 -1.97 3.26; H 1.54 0.62 4.25; N -0.69 -3.16 3.38; Si 1.84 -0.80 4.52", "rates": {"25 °C": {"log10_prefactor_per_s": 11.9, "log10_rate_once_there_per_s": 4.9, "log10_rate_at_1_bar_per_s": 4.9, "its_range_over_the_methods": [4.1, 4.9], "free_energy_of_reaction_eV": -0.69}, "400 °C": {"log10_prefactor_per_s": 12.0, "log10_rate_once_there_per_s": 8.9, "log10_rate_at_1_bar_per_s": 6.1, "its_range_over_the_methods": [4.9, 6.1], "free_energy_of_reaction_eV": -0.11}, "900 °C": {"log10_prefactor_per_s": 12.1, "log10_rate_once_there_per_s": 10.3, "log10_rate_at_1_bar_per_s": 5.7, "its_range_over_the_methods": [5.0, 5.7], "free_energy_of_reaction_eV": 0.65}}}}, {"cell": 3, "atoms_M_and_X": [6, 66], "chosen_for": "being typical", "no_result": "r²SCAN+rVV10 gave no result here. The molecule split at another bond first."}, {"cell": 3, "atoms_M_and_X": [34, 71], "chosen_for": "low products", "outcome": "The path has 2 saddles. The barrier counts from another minimum of the molecule's, which lies 0.73 eV under the path's start. The products' lowest form is 0.11 eV under the path's own end.", "over_the_free_gas_and_the_bare_film_eV": {"before the top": {"r²SCAN+rVV10": -0.65, "r²SCAN": -0.51, "rev-vdW-DF2": -0.64, "PBE0-D3(BJ)": -0.6}, "top": {"r²SCAN+rVV10": 0.14, "r²SCAN": 0.31, "rev-vdW-DF2": 0.25, "PBE0-D3(BJ)": 0.21}, "products": {"r²SCAN+rVV10": -2.2, "r²SCAN": -2.04, "rev-vdW-DF2": -1.95, "PBE0-D3(BJ)": -2.07}}, "barrier_eV": {"r²SCAN+rVV10": 0.8, "r²SCAN": 0.82, "rev-vdW-DF2": 0.89, "PBE0-D3(BJ)": 0.81}, "r²SCAN+rVV10": {"zero-point_energies_to_add_eV": {"before the top": 0.07, "top": 0.04, "products": 0.12}, "top's_imaginary_wavenumber_with_the_rest_of_the_film_held_per_cm": 304, "each_step's_start,_saddle_and_end_over_the_path's_start,_at_the_search's_settings,_eV": [[0.0, 0.07, -0.94], [-0.94, -0.44, -2.18]], "bare_film": {"M's_neighbours_Å": "H 1.49, N 1.71, N 1.74, N 1.79", "X's_neighbours_Å": "Si 1.71, Si 1.72, Si 1.79", "angles_at_X_from_M_degrees": [89, 120], "distances_Å": {"M–X": 1.79}, "Bader_charges": {"M": 2.97, "X": -2.31}, "gap_at_Γ_eV": {"r²SCAN+rVV10": 1.75, "PBE0-D3(BJ)": 3.19}}, "before the top": {"distances_Å": {"M–X": 1.79, "M–Y": 3.63, "Y–H": 0.97, "X–H": 4.13}, "Bader_charges": {"M": 2.97, "X": -2.31, "Y": -0.81, "H": 0.73}, "Y's_neighbours_Å": "H 0.97", "gap_at_Γ_eV": {"r²SCAN+rVV10": 1.78, "PBE0-D3(BJ)": 3.21}}, "top": {"distances_Å": {"M–X": 1.83, "M–Y": 2.78, "Y–H": 0.96, "X–H": 2.01}, "Bader_charges": {"M": 2.97, "X": -2.29, "Y": -0.8, "H": 0.74}, "gap_at_Γ_eV": {"r²SCAN+rVV10": 1.68, "PBE0-D3(BJ)": 3.08}}, "products": {"distances_Å": {"M–X": 3.54, "M–Y": 1.62, "Y–H": 3.91, "X–H": 1.03}, "Bader_charges": {"M": 3.05, "X": -2.01, "Y": -0.87, "H": 0.45}, "Y's_neighbours_Å": "Si 1.62", "gap_at_Γ_eV": {"r²SCAN+rVV10": 1.9, "PBE0-D3(BJ)": 3.31}}, "atoms_about_M_at_the_top_Å": "Si(M) 0.00 0.00 0.00; H -0.74 0.51 1.16; N -0.25 -1.69 -0.16; N 1.61 0.64 0.10; N(X) -0.78 0.19 -1.64; Si -0.87 -1.54 -1.73; H 0.25 -2.48 0.24; H(H) -2.17 1.16 -0.56; F(Y) -2.00 1.94 -0.02; Si 2.62 -0.63 0.80; Si -0.04 1.07 -2.95; N 1.56 0.90 -2.59; N -2.58 -1.87 -1.87; C -0.62 2.83 -2.86; H -0.39 4.06 0.46; N -3.58 0.97 -2.18; Si -2.51 2.59 -2.57; H -2.39 3.56 1.67; C -2.96 4.08 -1.49; N -4.77 2.20 0.00; C -3.43 3.91 1.67; Si -4.11 3.75 -0.01", "rates": {"25 °C": {"log10_prefactor_per_s": 12.7, "log10_rate_once_there_per_s": -0.8, "log10_rate_at_1_bar_per_s": -0.8, "its_range_over_the_methods": [-2.3, -0.8], "free_energy_of_reaction_eV": -1.66}, "400 °C": {"log10_prefactor_per_s": 12.6, "log10_rate_once_there_per_s": 6.6, "log10_rate_at_1_bar_per_s": 4.6, "its_range_over_the_methods": [3.4, 4.6], "free_energy_of_reaction_eV": -1.07}, "900 °C": {"log10_prefactor_per_s": 12.6, "log10_rate_once_there_per_s": 9.2, "log10_rate_at_1_bar_per_s": 5.4, "its_range_over_the_methods": [4.7, 5.4], "free_energy_of_reaction_eV": -0.32}}}}], "run_times": ["r²SCAN+rVV10 relaxation of the film alone, in VASP, 3 runs (132 atoms): 229 to 285 s each on 16 vCPUs (AMD EPYC).", "a search for the reaction's paths with the learned potential PET-MAD and D3(BJ), 3 runs (134 atoms): 4,635 to 6,429 s each on 8 vCPUs (AMD EPYC, Intel Xeon).", "r²SCAN+rVV10 search for the saddle and its two sides, in VASP, with the learned potential PET-MAD choosing the steps, 6 runs (134 atoms): 500 to 3,488 s each on 16 vCPUs (AMD EPYC, Intel Xeon).", "r²SCAN+rVV10 relaxation of the products, in VASP, with the learned potential PET-MAD choosing the steps, 6 runs (134 atoms): 189 to 346 s each on 16 vCPUs (AMD EPYC, Intel Xeon).", "r²SCAN+rVV10 relaxation of the film once the gas is taken out, in VASP, with the learned potential PET-MAD choosing the steps, 5 runs (132 atoms): 236 to 365 s each on 16 vCPUs (AMD EPYC, Intel Xeon).", "a search for the molecule's other poses with the learned potential PET-MAD and D3(BJ), 5 runs (134 atoms): 76 to 108 s each on 4 vCPUs (AMD EPYC).", "single points in r²SCAN+rVV10, then rev-vdW-DF2, then r²SCAN, then PBE0-D3(BJ), in VASP, 18 runs (2 to 134 atoms): 238 to 1,649 s each on 16 vCPUs (AMD EPYC, Intel Xeon).", "r²SCAN+rVV10 vibrations of the reacting atoms, by finite differences, in VASP, 20 runs (132 to 134 atoms): 618 to 2,024 s each on 16 vCPUs (AMD EPYC, Intel Xeon).", "r²SCAN+rVV10 single points with no spin, opposed spins and as a triplet, in VASP, 10 runs (134 atoms): 409 to 1,263 s each on 16 vCPUs (AMD EPYC, Intel Xeon).", "r²SCAN+rVV10 relaxation and vibrations of the free gas, in VASP (2 atoms): 341 s on 16 vCPUs (Intel Xeon)."]}